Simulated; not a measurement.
{"material": "amorphous Hf₅₇Zr₂₃Ta₁₅Si₅ oxide", "nominal_atomic_percent": {"Hf": 18.54, "O": 67.48, "Si": 1.63, "Ta": 4.88, "Zr": 7.48}, "how_its_cells_were_made": "The learned potential PET-MAD-S 1.6 cooled 6 melts of about 100 atoms (starting temperature 4000 to 4400 K) at 88 to 96 K/ps, with its pressure corrected to DFT's, to 45% of their starting temperature, and then to 300 K in a few ps. VASP, in r²SCAN+rVV10 without spin, then relaxed each glass's atoms and volume at 0 K. Springs kept the hot anions from pairing. So fast a quench leaves more disorder than a real glass has, and the composition may really crystallise or unmix.", "cell": "Number 1 of 6. One cell's values scatter about the glass's.", "atoms_in_the_cell": {"Hf": 19, "O": 68, "Si": 2, "Ta": 4, "Zr": 8}, "structure": {"method": "A learned potential's quench, last relaxed in r²SCAN+rVV10 by our DFT code.", "cubic_cell_side_angstrom": 10.856, "positions_angstrom": {"Hf": [[2.64, 5.3, 0.81], [1.85, 8.9, 0.46], [4.49, 3.28, 10.02], [5.27, 7.66, 2.47], [3.32, 10.33, 5.87], [9.52, 1.26, 8.52], [6.71, 10.64, 4.36], [7.58, 9.06, 10.75], [10.16, 10.77, 5.51], [0.63, 8.11, 4.09], [7.66, 3.8, 9.66], [2.3, 1.69, 7.84], [4.55, 10.79, 9.45], [9.87, 9.66, 2.08], [8.84, 5.59, 2.82], [6.25, 8.54, 7.55], [8.24, 8.1, 4.81], [4.71, 6.99, 10.09], [9.31, 5.86, 6.95]], "O": [[0.89, 8.25, 2.07], [10.43, 1.68, 4.17], [3.13, 10.85, 3.88], [0.38, 10.16, 3.69], [2.71, 7.2, 10.73], [6.19, 7.73, 0.46], [4.62, 8.77, 9.25], [9.37, 4.99, 0.86], [10.13, 8.64, 5.48], [2.3, 6.66, 7.59], [7.85, 3.95, 3.36], [4.92, 1.49, 0.18], [6.11, 10.4, 10.77], [2.58, 2.5, 9.76], [0.64, 1.29, 8.99], [7.67, 2.14, 8.32], [4.49, 1.8, 8.37], [4.33, 5.38, 6.17], [6.84, 6.12, 2.63], [5.71, 0.06, 2.62], [10.06, 10.25, 7.55], [9.73, 3.41, 9.56], [1.38, 6.2, 4.75], [3.18, 1.83, 5.79], [6.27, 2.42, 2.23], [8.03, 5.37, 8.45], [0.87, 8.97, 9.57], [7.38, 9.52, 6.06], [4.45, 6.11, 1.34], [7.89, 2.14, 0.06], [4.47, 8.63, 6.38], [3.77, 8.99, 1.75], [1.28, 0.41, 5.93], [5.88, 3.89, 8.59], [6.58, 8.63, 3.68], [6.05, 10.59, 8.08], [3.5, 5.09, 9.63], [6.2, 4.31, 0.15], [9.15, 6.26, 4.89], [0.12, 4.87, 7.44], [5.52, 3.22, 6.12], [7.42, 1.53, 5.18], [7.23, 6.98, 6.37], [2.24, 1.5, 2.09], [2.56, 3.76, 7.31], [0.3, 2.98, 0.85], [3.05, 10.7, 7.88], [3.79, 3.72, 1.07], [0.88, 5.05, 10.23], [9.98, 7.42, 7.98], [1.47, 5.28, 2.37], [9.5, 8.53, 0.22], [4.14, 7.02, 3.93], [2.14, 8.72, 5.25], [8.72, 10.23, 3.98], [7.77, 8.46, 8.89], [8.12, 10.53, 1.45], [10.36, 4.4, 3.8], [2.89, 10.69, 0.02], [8.11, 4.24, 6.22], [5.22, 0.25, 5.63], [0.37, 10.6, 0.89], [1.89, 3.58, 4.46], [8.91, 10.61, 9.68], [4.43, 3.98, 3.75], [9.66, 1.69, 6.55], [9.38, 7.79, 2.96], [5.57, 6.63, 8.31]], "Si": [[1.05, 4.85, 3.86], [10.46, 4.14, 10.84]], "Ta": [[6.77, 1.08, 1.03], [1.75, 5.14, 8.35], [3.82, 3.65, 5.43], [9.97, 8.98, 9.0]], "Zr": [[3.33, 7.12, 5.71], [3.83, 0.13, 2.0], [6.2, 1.51, 7.06], [1.57, 1.45, 4.06], [1.31, 1.41, 0.21], [5.75, 4.34, 2.19], [6.31, 5.12, 7.06], [8.86, 2.94, 4.85]]}}, "density": {"method": "The volume that VASP's r²SCAN+rVV10 gave after the learned potential's quench.", "known_error": "It was 4% from the measured density (root mean square) in 45 oxide glasses and dense films.", "g_per_cm3": 7.77}, "thermal_conductivity": {"method": "Calculated by the harmonic theory of Allen and Feldman, in r²SCAN+rVV10 without spin, by our plane-wave PAW DFT code. That relaxed the cell's atoms again at its volume, to 0.003 eV/Å, and found its force constants by perturbation theory, at 500 eV and Γ. They were interpolated to 4×4×4 wavevectors, with the long-ranged forces of the Born charges. A mode's diffusivity sums its couplings to the others by the heat flux, and we gave that sum's delta function a Gaussian's standard deviation of 1.1 meV, which is four spacings of the lower half of the modes. The modes have Bose–Einstein statistics, and the structure is frozen at every temperature. Anharmonicity, the long free paths of sound waves, any electrons' heat and a film's interfaces are left out.", "known_error": "It usually reads low, and it failed its check on films. For about 55 bulk oxide glasses at room temperature, it gave a median 0.8 of the measured value, and 0.65 to 1.1 for eight in ten. About a quarter of those were measured as diffusivities, which we multiplied by our own heat capacities. For 19 oxide and nitride films the median was 0.8 too, but that range was 0.5 to 1.6, and it predicted the changes between one laboratory's films no better than assuming none. In–Zn and In–Ga–Zn oxides read 0.45 to 0.75, and no oxide of Hf or Zr could be checked. Other temperatures are nearly unchecked, and the cold values can be much lower still, as Si₃N₄'s was at 100 K.", "at_300_k_w_per_m_k": 0.823, "along_x_y_and_z_at_300_k_w_per_m_k": [0.802, 0.824, 0.844], "by_temperature_w_per_m_k": {"100 K": 0.393, "150 K": 0.551, "200 K": 0.67, "250 K": 0.759, "300 K": 0.823, "400 K": 0.906, "500 K": 0.953, "600 K": 0.982}}, "dielectric_response": {"method": "Perturbation theory in r²SCAN+rVV10 by our DFT code, on a shifted 2×2×2 mesh, with the ions' part from the harmonic modes at Γ. One soft mode can dominate that part in a cell.", "known_error": "These weren't themselves checked against measurements. In 356 oxide cells both constants were a median 2% above those of a method in VASP, whose static constant erred by about 25% against measured oxides. That one was 1.6 to 1.8 times too high for five of nine films with much La or Zr, and only 0.4 to 0.6 of the four highest measured constants, those of Nb₂O₅, SrTa₂O₆, LaLuO₃ and a bismuth borate.", "electronic_dielectric_constant": 4.31, "static_dielectric_constant": 18.9, "mean_born_charges_e": {"Hf": 5.05, "O": -2.48, "Si": 3.78, "Ta": 5.65, "Zr": 5.3}}, "run_times": ["r²SCAN+rVV10 relaxation, perturbation theory with a field and Allen–Feldman sums in our DFT code (101 atoms): 718 s on 16 vCPUs (AMD EPYC)."]}